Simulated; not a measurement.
{"formula": "Mg5Au6", "space_group": "Immm", "property": "electric field gradients and quadrupole couplings", "method": {"name": "r²SCAN", "program": "dft", "known_error": "These runs use's own PAW data, which differ from the ground state's."}, "notes": ["The gradients are for atoms at rest. Vzz is the tensor's principal value of largest size. A coupling is the size of eQVzz/h, for the isotope's tabulated quadrupole moment Q (Stone, IAEA, INDC(NDS)-0833, 2021). A site's number counts its element's sites in the structure's order.", "Spin–orbit coupling is left out, which can move the gradients at and beside Au. In our tests it moved some heavy elements' by next to nothing, and Bi's in Bi₂Se₃ by over half."], "caution": "Some of these results are doubtful; see the notes after them.", "values": {"sites": {"Mg1": {"Vzz_1e21_V_per_m2": 0.85, "asymmetry": 0.85, "isotope": "25Mg", "quadrupole_coupling_size_MHz": 4.1, "highest_NQR_line_MHz": 1.11}, "Mg2": {"Vzz_1e21_V_per_m2": -0.7, "asymmetry": 0.51, "isotope": "25Mg", "quadrupole_coupling_size_MHz": 3.35, "highest_NQR_line_MHz": 0.96}, "Mg3": {"Vzz_1e21_V_per_m2": 0.15, "asymmetry": 0.62, "isotope": "25Mg", "quadrupole_coupling_size_MHz": 0.708, "highest_NQR_line_MHz": 0.2}, "Au1": {"Vzz_1e21_V_per_m2": -8.32, "asymmetry": 0.81, "Vzz_axis": "along c", "isotope": "197Au", "quadrupole_coupling_size_MHz": 110, "highest_NQR_line_MHz": 60.7}, "Au2": {"Vzz_1e21_V_per_m2": 8.68, "asymmetry": 0.71, "Vzz_axis": "at 58° to its shortest bond (to Mg)", "isotope": "197Au", "quadrupole_coupling_size_MHz": 115, "highest_NQR_line_MHz": 62.1}}}, "structure": {"cell": {"a": 4.578, "b": 6.404, "c": 13.578}, "sites": [["Mg", "2a", 0, 0, 0], ["Mg", "4i", 0, 0, 0.3192], ["Mg", "4j", 0.5, 0, 0.1634], ["Au", "4h", 0, 0.2293, 0.5], ["Au", "8l", 0, 0.2717, 0.1524]], "relaxed_in": "r²SCAN", "starting_structure": "a calculated one from the Alexandria database"}, "ground_state": {"method": "r²SCAN", "program": "dft", "energy_above_hull_meV_per_atom": 58, "magnetic_order": "none"}, "notes_on_the_results": {"notes": ["At Au2, a coarser mesh of k-points changes the gradient by 5%.", "By Löwdin's projections in the DFT code, Au1's d orbitals hold 9.82 electrons, and dxy + dx²−y² − (dxz + dyz)/2 − dz² is +0.01, with z along the axis of Vzz; Au2's d orbitals hold 9.83 electrons, and dxy + dx²−y² − (dxz + dyz)/2 − dz² is −0.02, with z along the axis of Vzz. These counts move charge from anions to cations, so they compare only between sites with like neighbours, and to about 0.03 electron. A positive imbalance makes Vzz more positive, but uneven p orbitals, which aren't counted, often outweigh it.", "The gradient at Au1 and Au2 is less sure than the known error says. Those of linear gold(I) were 11 to 38% too small, and those of square-planar gold(III) up to 1.9 mm/s off, most of all where the measured one is near zero.", "At Mg1, Mg2 and Mg3, a coarser mesh of k-points may change the gradient by up to a quarter, or by 0.04 × 10²¹ V/m² where it is small.", "Where the asymmetry is near 1, Vzz's sign and axis say little.", "The remaining notes are on the crystal's structure and ground state.", "The crystal's relaxation began in space group C2/m with 11 atoms in the primitive cell, and ended within 0.03 Å of the higher symmetry of space group Immm."]}, "run_times": {"this_property": ["r²SCAN single point with electric field gradients (11 atoms, 960 k-points): 50 s on 4 vCPUs (Intel Xeon).", "r²SCAN single point with electric field gradients on a coarser k-mesh as a check (11 atoms, 480 k-points): 82 s on 4 vCPUs (Intel Xeon).", "r²SCAN single point (11 atoms, 480 k-points): 67 s on 4 vCPUs (Intel Xeon).", "Together these used 13 vCPU-minutes."]}}